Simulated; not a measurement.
{"formula": "MgAg4Zn2", "space_group": "I4/mmm", "property": "Bader charges", "method": {"name": "r²SCAN, with Bader's analysis of the density", "program": "our DFT code", "known_error": "In our tests on over 100 crystals, our DFT code's and VASP's mean charges of an element differed by 0.01 e in the median, and by about 0.3 e at most, in perchlorates, where our DFT code's match a calculation with all the electrons."}, "notes": ["A Bader charge is not an oxidation state: in a salt it's usually smaller, and in an alloy it also counts how the atoms share the space.", "Our own script averages the atoms' charges, and gives any maximum of the density on a bond between two like atoms of a non-metal or metalloid to those atoms.", "Electrons between the atoms, as in an electride, count as an atom's unless the density has a maximum there."], "values": {"mean_charges_e": {"Mg": 1.55, "Ag": -0.5, "Zn": 0.22}, "mean_basin_volumes_Å3": {"Mg": 7.4, "Ag": 21.4, "Zn": 14.0}}, "structure": {"cell": {"a": 6.772, "c": 5.272}, "sites": [["Mg", "2a", 0, 0, 0], ["Ag", "8h", 0.2959, 0.2959, 0], ["Zn", "4d", 0, 0.5, 0.25]], "relaxed_in": "r²SCAN", "starting_structure": "a calculated one from the Alexandria database"}, "ground_state": {"method": "r²SCAN", "program": "our DFT code", "energy_above_hull_meV_per_atom": 77, "magnetic_order": "none"}, "notes_on_the_results": {"notes": ["The remaining notes are on the crystal's structure and ground state.", "The crystal's relaxation began in space group C2/m with 7 atoms in the primitive cell, and ended within 0.03 Å of the higher symmetry of space group I4/mmm."]}, "run_times": {"this_property": ["Our DFT code, r²SCAN single point with Bader charges (7 atoms, 768 k-points): 27 s on 4 vCPUs (AMD EPYC)."]}}